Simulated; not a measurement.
{"material": "amorphous Sn₀.₇Nb₀.₃O₂.₁₅ on InP", "family": "amorphous insulators on silicon, germanium and other cubic channels", "design": {"channel": "InP", "host": "Sn", "guest": "Nb", "share": 0.3, "nitrogen": 0}, "what": "one periodic stack of amorphous Sn₀.₇Nb₀.₃O₂.₁₅ and InP(001), with two interfaces", "formula": "In48Nb14Sn33O113P40", "method": "A stack is periodic, with two abrupt interfaces on InP(001), and has no native oxide, interlayer, hydrogen or fixed charge. Both of the channel's faces end in In. The insulator has just enough extra anions to take the electrons of the faces' cut bonds. The insulator was melted and quenched between the faces by the learned potential PET-MAD, with every mass set to 25 u, under restraints that keep the channel whole, its back bonds free of anions, the anions apart and the film unpolarised. Then r²SCAN relaxed it for up to about eight steps at one k-point, with the channel's inner planes held, and lined up the two sides by the potentials at their atoms. The insulator's edges are medians over 6 cells of the glass alone, which PET-MAD quenched and r²SCAN relaxed. They are from PBE0 with 1/ε∞ of exact exchange, in one snapshot of PET-MAD's zero-point and 300 K vibrations. The channel's edges are HSE06's at r²SCAN's lattice, with the valence edge raised as spin–orbit coupling raises r²SCAN's. The code is our DFT code, but for the channel's lattice and spin–orbit shift and the glass's ε∞, which are VASP's.", "check_against_measurements": {"summary": "This method failed its check, against internal photoemission from one group on 12 channels and photoemission from seven groups on silicon. Between channels, a change in the insulator's conduction edge over the channel's valence edge was 0.68 eV off (root mean square), where 0.5 was allowed and predicting no change gives 0.70. A change of insulator was 0.69 eV off for electrons, against 0.64, and 0.87 for holes, against 0.92. Without silica, both were about twice as far off as predicting no change. Against internal photoemission, the conduction edges of insulators other than silica lay 0.5 eV too low on silicon, on average, and 0.5 eV too high on germanium. Barriers for holes were 0.7 eV too high on average, and Al₂O₃'s and HfO₂'s on silicon 0.9 to 2.3 eV too high. Nine of the alloy channels weren't compared, SiGe among them. The channel's gap, which the barrier for electrons subtracts, is unchecked, as are the density, the permittivity and the bonds.", "properties": {}}, "caveats": ["The potential feels no long-range field, and it sets where the ions near the interface end up, and so the interface's dipole. Melting eight pairs again in r²SCAN moved their mean barriers by up to 0.7 eV, and the standard errors leave that out.", "A stack has a gap if r²SCAN gives it over 0.3 eV at its one k-point. The others are averaged in, and the mean is unsound if they are the majority.", "By our own rule, a cell is partly crystallised if its cations' strongest Bragg peak is over half a perfect crystal's. Glassy ones have 0.15 to 0.4 of it, and some lie between.", "The hybrid's gaps of these glasses can miss those of real films by about 2 eV either way. Silica's is 9.9 eV against a measured 8.9 (Afanas'ev and Stesmans, 2000)."], "this_stack": {"electron_barrier_ev": -0.324, "hole_barrier_ev": 3.274, "r2scan_gap_at_one_k_point_ev": 0.351}, "mean_of_all_stacks": {"electron_barrier_ev": 0.341, "hole_barrier_ev": 2.61, "percent_with_a_gap": 80.0}, "partly_crystallised": false, "strongest_bragg_peak_of_the_cations": 0.249, "mean_atom_of_the_channel_faces": {"bonds_to_insulator_anions": 2.562, "bonds_to_insulator_cations": 0.188, "bonds_along_the_face": 0.0, "share_with_under_four_bonds": 0.0}, "largest_force_left_ev_angstrom": 0.124, "quench_ps": 14.1, "structure_from_learned_potential": {"lattice_angstrom": [[11.81, 0.0, 0.0], [0.0, 11.81, 0.0], [0.0, 0.0, 34.611]], "sites_fractional": [["In", 0.0001, 0.9827, 0.4352], ["In", 0.287, 0.2695, 0.4269], ["In", 0.027, 0.5394, 0.4277], ["In", 0.2776, 0.7513, 0.4245], ["In", 0.5031, 0.9999, 0.4318], ["In", 0.7342, 0.2212, 0.4327], ["In", 0.492, 0.5017, 0.4304], ["In", 0.7422, 0.7361, 0.4309], ["P", 0.1303, 0.3812, 0.389], ["P", 0.3876, 0.1258, 0.3831], ["P", 0.1304, 0.8774, 0.3862], ["P", 0.3795, 0.6191, 0.3786], ["P", 0.6259, 0.3697, 0.3873], ["P", 0.8813, 0.1232, 0.3881], ["P", 0.6183, 0.8665, 0.3875], ["P", 0.8781, 0.6302, 0.3838], ["In", 0.9994, 0.2534, 0.3449], ["In", 0.2524, 0.0042, 0.343], ["In", 0.003, 0.7565, 0.3423], ["In", 0.2464, 0.4966, 0.3408], ["In", 0.5061, 0.2543, 0.3413], ["In", 0.7509, 0.999, 0.3454], ["In", 0.5011, 0.7516, 0.3404], ["In", 0.7504, 0.4961, 0.344], ["P", 0.125, 0.125, 0.2986], ["P", 0.375, 0.375, 0.2986], ["P", 0.125, 0.625, 0.2986], ["P", 0.375, 0.875, 0.2986], ["P", 0.625, 0.125, 0.2986], ["P", 0.875, 0.375, 0.2986], ["P", 0.625, 0.625, 0.2986], ["P", 0.875, 0.875, 0.2986], ["In", 0.0, 0.0, 0.2559], ["In", 0.25, 0.25, 0.2559], ["In", 0.0, 0.5, 0.2559], ["In", 0.25, 0.75, 0.2559], ["In", 0.5, 0.0, 0.2559], ["In", 0.75, 0.25, 0.2559], ["In", 0.5, 0.5, 0.2559], ["In", 0.75, 0.75, 0.2559], ["P", 0.125, 0.375, 0.2133], ["P", 0.375, 0.125, 0.2133], ["P", 0.125, 0.875, 0.2133], ["P", 0.375, 0.625, 0.2133], ["P", 0.625, 0.375, 0.2133], ["P", 0.875, 0.125, 0.2133], ["P", 0.625, 0.875, 0.2133], ["P", 0.875, 0.625, 0.2133], ["In", 0.0, 0.25, 0.1706], ["In", 0.25, 0.0, 0.1706], ["In", 0.0, 0.75, 0.1706], ["In", 0.25, 0.5, 0.1706], ["In", 0.5, 0.25, 0.1706], ["In", 0.75, 0.0, 0.1706], ["In", 0.5, 0.75, 0.1706], ["In", 0.75, 0.5, 0.1706], ["P", 0.125, 0.125, 0.128], ["P", 0.375, 0.375, 0.128], ["P", 0.125, 0.625, 0.128], ["P", 0.375, 0.875, 0.128], ["P", 0.625, 0.125, 0.128], ["P", 0.875, 0.375, 0.128], ["P", 0.625, 0.625, 0.128], ["P", 0.875, 0.875, 0.128], ["In", 0.0007, 0.999, 0.0827], ["In", 0.244, 0.2548, 0.0867], ["In", 0.0007, 0.4996, 0.0846], ["In", 0.2465, 0.7538, 0.0857], ["In", 0.4996, 0.9995, 0.087], ["In", 0.7477, 0.2546, 0.0836], ["In", 0.5044, 0.4994, 0.0842], ["In", 0.7618, 0.7409, 0.0848], ["P", 0.1183, 0.3704, 0.0424], ["P", 0.3776, 0.1339, 0.0499], ["P", 0.1331, 0.8777, 0.0394], ["P", 0.3764, 0.6299, 0.0455], ["P", 0.6331, 0.3859, 0.0361], ["P", 0.8767, 0.1332, 0.0414], ["P", 0.6293, 0.8694, 0.0489], ["P", 0.8921, 0.627, 0.0383], ["In", 0.9959, 0.2546, 0.9933], ["In", 0.2563, 0.0258, 0.0004], ["In", 0.0486, 0.7274, 0.9944], ["In", 0.2617, 0.49, 0.0065], ["In", 0.4995, 0.2479, 0.0019], ["In", 0.7435, 0.0036, 0.0071], ["In", 0.4897, 0.7713, 0.004], ["In", 0.7738, 0.503, 0.9915], ["Sn", 0.8199, 0.4918, 0.8268], ["Sn", 0.1045, 0.0684, 0.8218], ["Sn", 0.4315, 0.2524, 0.807], ["O", 0.2021, 0.129, 0.4567], ["Nb", 0.5977, 0.3716, 0.8889], ["O", 0.9328, 0.4917, 0.4733], ["O", 0.7223, 0.8028, 0.496], ["O", 0.191, 0.1251, 0.7716], ["O", 0.4077, 0.9232, 0.9906], ["Sn", 0.2158, 0.2876, 0.7542], ["O", 0.312, 0.021, 0.7069], ["O", 0.3932, 0.8009, 0.9194], ["O", 0.042, 0.9991, 0.6132], ["O", 0.9937, 0.8564, 0.731], ["Nb", 0.738, 0.7948, 0.9374], ["O", 0.4906, 0.6327, 0.9627], ["O", 0.6625, 0.0689, 0.8202], ["O", 0.7573, 0.5565, 0.5332], ["Sn", 0.3203, 0.0164, 0.7648], ["Sn", 0.1613, 0.3329, 0.8637], ["O", 0.1906, 0.8072, 0.8694], ["Sn", 0.0815, 0.5801, 0.6451], ["Nb", 0.5122, 0.7485, 0.764], ["O", 0.9799, 0.8437, 0.6549], ["O", 0.3597, 0.3695, 0.9788], ["Sn", 0.6898, 0.3017, 0.6256], ["O", 0.3111, 0.8992, 0.6165], ["O", 0.4901, 0.566, 0.5428], ["Sn", 0.7712, 0.4794, 0.4818], ["Nb", 0.6927, 0.0284, 0.589], ["O", 0.0521, 0.2173, 0.8449], ["O", 0.5416, 0.2452, 0.8526], ["Nb", 0.5753, 0.5833, 0.5874], ["O", 0.3955, 0.6662, 0.8268], ["O", 0.451, 0.4271, 0.8045], ["O", 0.747, 0.6582, 0.9616], ["O", 0.0915, 0.4147, 0.6409], ["O", 0.0462, 0.7335, 0.9342], ["O", 0.7757, 0.4569, 0.7687], ["Sn", 0.3472, 0.2812, 0.9299], ["O", 0.9673, 0.7241, 0.5218], ["Sn", 0.9678, 0.3182, 0.658], ["Sn", 0.4489, 0.8335, 0.5969], ["O", 0.5933, 0.0832, 0.731], ["O", 0.1942, 0.93, 0.7963], ["Sn", 0.6982, 0.772, 0.8499], ["O", 0.2465, 0.1234, 0.6242], ["Sn", 0.6025, 0.4479, 0.7744], ["O", 0.8094, 0.0514, 0.6244], ["O", 0.9849, 0.0527, 0.7785], ["Sn", 0.7063, 0.9608, 0.729], ["O", 0.1216, 0.8651, 0.5587], ["O", 0.7896, 0.8956, 0.7755], ["O", 0.5984, 0.8629, 0.9561], ["Nb", 0.5505, 0.2352, 0.7153], ["O", 0.1888, 0.4923, 0.8341], ["O", 0.5783, 0.9338, 0.6088], ["O", 0.3086, 0.5923, 0.8989], ["Nb", 0.9133, 0.5137, 0.7367], ["O", 0.4261, 0.0779, 0.8083], ["O", 0.914, 0.4321, 0.8688], ["Sn", 0.2825, 0.794, 0.8168], ["O", 0.9925, 0.9314, 0.8364], ["O", 0.9608, 0.4984, 0.7949], ["O", 0.839, 0.0717, 0.716], ["O", 0.2233, 0.9754, 0.9423], ["Nb", 0.9455, 0.8836, 0.782], ["O", 0.4116, 0.6518, 0.4598], ["O", 0.1905, 0.0463, 0.8713], ["O", 0.5519, 0.3933, 0.7228], ["O", 0.3849, 0.3843, 0.4535], ["O", 0.1983, 0.6813, 0.7823], ["O", 0.8212, 0.8854, 0.9698], ["O", 0.6659, 0.0628, 0.4544], ["Sn", 0.5022, 0.0091, 0.9522], ["Sn", 0.0113, 0.8267, 0.8844], ["O", 0.7206, 0.0123, 0.5381], ["O", 0.2642, 0.2923, 0.8121], ["O", 0.6696, 0.2465, 0.6786], ["O", 0.0549, 0.6709, 0.6003], ["O", 0.6124, 0.7029, 0.8957], ["Sn", 0.9373, 0.1839, 0.7453], ["O", 0.587, 0.6139, 0.7709], ["Nb", 0.462, 0.664, 0.9128], ["O", 0.9918, 0.9649, 0.9155], ["O", 0.6148, 0.4457, 0.6128], ["O", 0.8307, 0.6496, 0.7348], ["O", 0.9623, 0.2072, 0.9326], ["O", 0.8524, 0.319, 0.618], ["O", 0.6149, 0.1031, 0.9809], ["Sn", 0.3597, 0.5103, 0.8459], ["O", 0.3889, 0.8893, 0.8476], ["O", 0.4495, 0.2086, 0.6721], ["O", 0.046, 0.308, 0.753], ["O", 0.3906, 0.1446, 0.9631], ["O", 0.2619, 0.0482, 0.5387], ["O", 0.6632, 0.5792, 0.4519], ["O", 0.2422, 0.6901, 0.5277], ["Sn", 0.898, 0.7562, 0.6963], ["O", 0.0656, 0.5657, 0.7384], ["O", 0.3829, 0.6619, 0.7373], ["O", 0.5963, 0.2659, 0.7791], ["O", 0.9415, 0.6009, 0.6761], ["Nb", 0.1134, 0.7591, 0.5053], ["O", 0.5074, 0.505, 0.8827], ["O", 0.4582, 0.8201, 0.5409], ["O", 0.8889, 0.3882, 0.9679], ["O", 0.0384, 0.6523, 0.8674], ["O", 0.5201, 0.3016, 0.9293], ["Sn", 0.0742, 0.6074, 0.813], ["O", 0.6725, 0.4076, 0.832], ["O", 0.9235, 0.0495, 0.4841], ["O", 0.7881, 0.8832, 0.6855], ["O", 0.6795, 0.6939, 0.5834], ["O", 0.5807, 0.8264, 0.8102], ["Sn", 0.7796, 0.9669, 0.4835], ["O", 0.6336, 0.1757, 0.5937], ["O", 0.1967, 0.2288, 0.9129], ["Sn", 0.4044, 0.6856, 0.5136], ["Sn", 0.5324, 0.9798, 0.8446], ["Nb", 0.3031, 0.1453, 0.6732], ["Nb", 0.2409, 0.5961, 0.7316], ["O", 0.8563, 0.8712, 0.441], ["Sn", 0.9243, 0.011, 0.6634], ["Sn", 0.7989, 0.7195, 0.5389], ["O", 0.6577, 0.9148, 0.8775], ["O", 0.1403, 0.899, 0.4822], ["Sn", 0.9992, 0.8309, 0.5958], ["O", 0.2103, 0.6213, 0.6788], ["O", 0.5907, 0.832, 0.7288], ["Sn", 0.1996, 0.9962, 0.5878], ["O", 0.8352, 0.7851, 0.8906], ["O", 0.889, 0.3857, 0.7032], ["O", 0.8267, 0.2251, 0.7892], ["O", 0.7269, 0.3219, 0.4807], ["O", 0.1636, 0.5966, 0.973], ["O", 0.3511, 0.8911, 0.4543], ["Sn", 0.1376, 0.5953, 0.914], ["O", 0.4735, 0.6742, 0.6159], ["O", 0.1089, 0.4318, 0.909], ["O", 0.7161, 0.4236, 0.9194], ["O", 0.4238, 0.0805, 0.4795], ["O", 0.2672, 0.4486, 0.7429], ["O", 0.9967, 0.1654, 0.681], ["O", 0.4517, 0.0296, 0.8976], ["O", 0.3839, 0.8574, 0.771], ["O", 0.2145, 0.2511, 0.6963], ["O", 0.1159, 0.1275, 0.9821], ["Sn", 0.2973, 0.9275, 0.8942], ["Nb", 0.7052, 0.2162, 0.8228], ["Sn", 0.8694, 0.3335, 0.9116], ["O", 0.39, 0.2229, 0.7491], ["Sn", 0.0968, 0.0902, 0.9242], ["O", 0.333, 0.3617, 0.8777], ["O", 0.7491, 0.2483, 0.8761], ["O", 0.8429, 0.8403, 0.5773], ["Nb", 0.2819, 0.0229, 0.4847], ["O", 0.1287, 0.6738, 0.4572], ["O", 0.7661, 0.646, 0.8245], ["O", 0.9731, 0.7401, 0.7998]]}, "structure_after_r2scan": {"lattice_angstrom": [[11.81, 0.0, 0.0], [0.0, 11.81, 0.0], [0.0, 0.0, 34.611]], "sites_fractional": [["In", 0.9904, 0.9882, 0.4261], ["In", 0.2859, 0.2649, 0.4287], ["In", 0.0167, 0.5342, 0.4283], ["In", 0.2747, 0.7542, 0.4256], ["In", 0.5024, 0.0013, 0.4295], ["In", 0.7276, 0.2261, 0.4284], ["In", 0.4818, 0.5033, 0.427], ["In", 0.739, 0.7336, 0.4259], ["P", 0.1265, 0.3774, 0.3911], ["P", 0.3853, 0.1274, 0.3831], ["P", 0.1292, 0.8746, 0.3862], ["P", 0.3719, 0.6224, 0.3777], ["P", 0.6202, 0.3721, 0.386], ["P", 0.8764, 0.1303, 0.3847], ["P", 0.6145, 0.866, 0.3853], ["P", 0.8764, 0.6251, 0.382], ["In", 0.002, 0.2553, 0.3433], ["In", 0.2524, 0.0028, 0.3429], ["In", 0.0021, 0.7545, 0.3416], ["In", 0.2423, 0.493, 0.3413], ["In", 0.5034, 0.2523, 0.3403], ["In", 0.7486, 0.9963, 0.3445], ["In", 0.4983, 0.7493, 0.3394], ["In", 0.7476, 0.4937, 0.3425], ["P", 0.125, 0.125, 0.2986], ["P", 0.375, 0.375, 0.2986], ["P", 0.125, 0.625, 0.2986], ["P", 0.375, 0.875, 0.2986], ["P", 0.625, 0.125, 0.2986], ["P", 0.875, 0.375, 0.2986], ["P", 0.625, 0.625, 0.2986], ["P", 0.875, 0.875, 0.2986], ["In", 0.0, 0.0, 0.2559], ["In", 0.25, 0.25, 0.2559], ["In", 0.0, 0.5, 0.2559], ["In", 0.25, 0.75, 0.2559], ["In", 0.5, 0.0, 0.2559], ["In", 0.75, 0.25, 0.2559], ["In", 0.5, 0.5, 0.2559], ["In", 0.75, 0.75, 0.2559], ["P", 0.125, 0.375, 0.2133], ["P", 0.375, 0.125, 0.2133], ["P", 0.125, 0.875, 0.2133], ["P", 0.375, 0.625, 0.2133], ["P", 0.625, 0.375, 0.2133], ["P", 0.875, 0.125, 0.2133], ["P", 0.625, 0.875, 0.2133], ["P", 0.875, 0.625, 0.2133], ["In", 0.0, 0.25, 0.1706], ["In", 0.25, 0.0, 0.1706], ["In", 0.0, 0.75, 0.1706], ["In", 0.25, 0.5, 0.1706], ["In", 0.5, 0.25, 0.1706], ["In", 0.75, 0.0, 0.1706], ["In", 0.5, 0.75, 0.1706], ["In", 0.75, 0.5, 0.1706], ["P", 0.125, 0.125, 0.128], ["P", 0.375, 0.375, 0.128], ["P", 0.125, 0.625, 0.128], ["P", 0.375, 0.875, 0.128], ["P", 0.625, 0.125, 0.128], ["P", 0.875, 0.375, 0.128], ["P", 0.625, 0.625, 0.128], ["P", 0.875, 0.875, 0.128], ["In", 0.0002, 0.9979, 0.0831], ["In", 0.2446, 0.2537, 0.0865], ["In", 0.0017, 0.4986, 0.0851], ["In", 0.2458, 0.7535, 0.0859], ["In", 0.5003, 0.9987, 0.0872], ["In", 0.7469, 0.2536, 0.0838], ["In", 0.5039, 0.4983, 0.0846], ["In", 0.7605, 0.742, 0.0851], ["P", 0.1137, 0.3662, 0.0412], ["P", 0.3759, 0.1301, 0.0486], ["P", 0.1295, 0.8742, 0.0383], ["P", 0.3728, 0.6261, 0.0452], ["P", 0.629, 0.3814, 0.0355], ["P", 0.8738, 0.1295, 0.0407], ["P", 0.6259, 0.8665, 0.0473], ["P", 0.8937, 0.6268, 0.0381], ["In", 0.9896, 0.2497, 0.9926], ["In", 0.2522, 0.0205, 0.0004], ["In", 0.0466, 0.7228, 0.9932], ["In", 0.2566, 0.4874, 0.0066], ["In", 0.4955, 0.2422, 0.0003], ["In", 0.7402, 0.0004, 0.0061], ["In", 0.484, 0.7658, 0.0037], ["In", 0.775, 0.4984, 0.9952], ["Sn", 0.8097, 0.4745, 0.8287], ["Sn", 0.0938, 0.0535, 0.8209], ["Sn", 0.4258, 0.2363, 0.8032], ["O", 0.2159, 0.1223, 0.4611], ["Nb", 0.5711, 0.3612, 0.8843], ["O", 0.9097, 0.5276, 0.4746], ["O", 0.7319, 0.7996, 0.4902], ["O", 0.1835, 0.1096, 0.7702], ["O", 0.4013, 0.9162, 0.9884], ["Sn", 0.2081, 0.272, 0.7522], ["O", 0.3098, 0.0027, 0.7074], ["O", 0.3829, 0.7907, 0.9188], ["O", 0.0534, 0.9806, 0.6145], ["O", 0.9795, 0.8365, 0.7292], ["Nb", 0.732, 0.7848, 0.9379], ["O", 0.4801, 0.6208, 0.9619], ["O", 0.6467, 0.0534, 0.8163], ["O", 0.7328, 0.5588, 0.5317], ["Sn", 0.3087, 0.9972, 0.7649], ["Sn", 0.1563, 0.3201, 0.8613], ["O", 0.1811, 0.7979, 0.8697], ["Sn", 0.069, 0.5749, 0.6461], ["Nb", 0.4975, 0.7314, 0.7662], ["O", 0.9526, 0.8339, 0.6522], ["O", 0.3495, 0.3631, 0.9777], ["Sn", 0.7024, 0.2778, 0.6208], ["O", 0.3372, 0.8718, 0.6158], ["O", 0.4967, 0.5339, 0.5375], ["Sn", 0.7531, 0.4818, 0.4791], ["Nb", 0.7102, 0.0065, 0.5828], ["O", 0.0465, 0.2077, 0.8405], ["O", 0.5351, 0.2283, 0.8497], ["Nb", 0.6043, 0.559, 0.5761], ["O", 0.3854, 0.6534, 0.8208], ["O", 0.4446, 0.4129, 0.8037], ["O", 0.7391, 0.6474, 0.9611], ["O", 0.0899, 0.4112, 0.6418], ["O", 0.0329, 0.7203, 0.9322], ["O", 0.7656, 0.4428, 0.7678], ["Sn", 0.3332, 0.2735, 0.9302], ["O", 0.9634, 0.7298, 0.5295], ["Sn", 0.9719, 0.3103, 0.6594], ["Sn", 0.4723, 0.8033, 0.5941], ["O", 0.5968, 0.0743, 0.7263], ["O", 0.18, 0.9147, 0.7953], ["Sn", 0.6909, 0.7586, 0.8503], ["O", 0.2543, 0.0953, 0.6265], ["Sn", 0.594, 0.433, 0.773], ["O", 0.8154, 0.0495, 0.6226], ["O", 0.978, 0.0342, 0.7766], ["Sn", 0.6954, 0.9417, 0.7269], ["O", 0.1336, 0.8376, 0.564], ["O", 0.7789, 0.8825, 0.7742], ["O", 0.5916, 0.8532, 0.954], ["Nb", 0.5512, 0.2265, 0.7121], ["O", 0.1808, 0.476, 0.8292], ["O", 0.5922, 0.9175, 0.6012], ["O", 0.2993, 0.587, 0.8942], ["Nb", 0.8978, 0.502, 0.7372], ["O", 0.4178, 0.0622, 0.8056], ["O", 0.907, 0.419, 0.87], ["Sn", 0.2685, 0.7808, 0.8176], ["O", 0.9825, 0.9144, 0.8345], ["O", 0.9464, 0.4784, 0.7953], ["O", 0.8405, 0.0417, 0.7109], ["O", 0.2126, 0.9639, 0.9417], ["Nb", 0.9342, 0.8656, 0.7806], ["O", 0.3949, 0.6467, 0.4599], ["O", 0.1821, 0.0344, 0.8696], ["O", 0.5477, 0.3839, 0.7202], ["O", 0.3826, 0.3847, 0.4533], ["O", 0.1857, 0.6724, 0.7815], ["O", 0.8162, 0.8767, 0.9688], ["O", 0.667, 0.0669, 0.4496], ["Sn", 0.4976, 0.002, 0.9515], ["Sn", 0.001, 0.8145, 0.8836], ["O", 0.7196, 0.0057, 0.5308], ["O", 0.2598, 0.2769, 0.8097], ["O", 0.6691, 0.2423, 0.675], ["O", 0.0243, 0.6576, 0.6014], ["O", 0.6023, 0.6937, 0.8952], ["Sn", 0.9302, 0.161, 0.7425], ["O", 0.5769, 0.598, 0.7687], ["Nb", 0.4532, 0.6544, 0.9127], ["O", 0.9831, 0.9564, 0.9128], ["O", 0.6413, 0.4253, 0.6031], ["O", 0.8147, 0.6359, 0.7346], ["O", 0.9557, 0.1952, 0.9314], ["O", 0.865, 0.3021, 0.617], ["O", 0.6126, 0.0985, 0.9773], ["Sn", 0.349, 0.5007, 0.8433], ["O", 0.377, 0.8782, 0.8466], ["O", 0.4483, 0.1964, 0.6704], ["O", 0.0379, 0.2863, 0.7498], ["O", 0.3829, 0.1355, 0.9604], ["O", 0.2681, 0.0313, 0.5417], ["O", 0.6483, 0.5808, 0.449], ["O", 0.2334, 0.6485, 0.5305], ["Sn", 0.8758, 0.7446, 0.695], ["O", 0.0527, 0.5535, 0.7421], ["O", 0.3715, 0.645, 0.7365], ["O", 0.5866, 0.2525, 0.7755], ["O", 0.9305, 0.5905, 0.6777], ["Nb", 0.1171, 0.7364, 0.508], ["O", 0.4964, 0.5025, 0.8787], ["O", 0.451, 0.79, 0.5383], ["O", 0.872, 0.3764, 0.9651], ["O", 0.0354, 0.6398, 0.8642], ["O", 0.5062, 0.2945, 0.9271], ["Sn", 0.0619, 0.5901, 0.8096], ["O", 0.6667, 0.3836, 0.8298], ["O", 0.9332, 0.0331, 0.4808], ["O", 0.7497, 0.8476, 0.684], ["O", 0.6865, 0.6978, 0.5807], ["O", 0.5689, 0.8089, 0.8116], ["Sn", 0.7813, 0.9674, 0.4766], ["O", 0.6486, 0.1565, 0.5879], ["O", 0.1892, 0.2159, 0.9093], ["Sn", 0.3946, 0.6502, 0.5148], ["Sn", 0.5234, 0.9644, 0.8439], ["Nb", 0.3047, 0.1293, 0.6749], ["Nb", 0.2289, 0.585, 0.7319], ["O", 0.8452, 0.8793, 0.4308], ["Sn", 0.9319, 0.0051, 0.6588], ["Sn", 0.7937, 0.7267, 0.5366], ["O", 0.6533, 0.9055, 0.8754], ["O", 0.1764, 0.8664, 0.489], ["Sn", 0.9909, 0.8227, 0.593], ["O", 0.1944, 0.6201, 0.68], ["O", 0.5693, 0.8244, 0.7323], ["Sn", 0.2182, 0.9656, 0.5901], ["O", 0.8275, 0.7715, 0.8892], ["O", 0.8828, 0.3762, 0.7022], ["O", 0.8126, 0.2025, 0.782], ["O", 0.7337, 0.3206, 0.4783], ["O", 0.162, 0.592, 0.9704], ["O", 0.3562, 0.8979, 0.4479], ["Sn", 0.1307, 0.5864, 0.9124], ["O", 0.499, 0.6421, 0.608], ["O", 0.1104, 0.4223, 0.9061], ["O", 0.701, 0.3963, 0.9096], ["O", 0.437, 0.0649, 0.4837], ["O", 0.2521, 0.4349, 0.7402], ["O", 0.9951, 0.1549, 0.6804], ["O", 0.446, 0.0169, 0.8962], ["O", 0.3677, 0.8393, 0.771], ["O", 0.2067, 0.2351, 0.6939], ["O", 0.1132, 0.1247, 0.9805], ["Sn", 0.2895, 0.9182, 0.8943], ["Nb", 0.7013, 0.197, 0.8203], ["Sn", 0.856, 0.3134, 0.9101], ["O", 0.3826, 0.212, 0.7453], ["Sn", 0.0888, 0.079, 0.9244], ["O", 0.3289, 0.3508, 0.8757], ["O", 0.7672, 0.2123, 0.8691], ["O", 0.8364, 0.8622, 0.5742], ["Nb", 0.2941, 0.0119, 0.4871], ["O", 0.1152, 0.6641, 0.4591], ["O", 0.7448, 0.6236, 0.8258], ["O", 0.9549, 0.7211, 0.7984]]}, "definitions": "The barrier for holes is the channel's valence edge less the insulator's, and that for electrons is the insulator's conduction edge less the channel's. By our own rule, the glass's valence edge passes over one filled level for every 20 anions, which in oxides usually puts it 0.2 to 0.7 eV under the highest, and with nitrogen can put it further. Its conduction edge passes over up to as many empty levels that are spread over fewer than ten atoms.", "run_times": ["r²SCAN and HSE06 on the channel's crystal in our DFT code (8 atoms): 28 s on 16 vCPUs (AMD EPYC).", "melt, quench and vibrations of the glass with PET-MAD, 6 runs (104 atoms): 2,108 to 2,240 s each on 4 vCPUs (AMD EPYC).", "r²SCAN relaxation of the glass in our DFT code, 6 runs (104 atoms): 143 to 1,644 s each on 16 vCPUs (AMD EPYC, Intel Xeon).", "levels of the glass in our DFT code, once with HSE06 and twice with dielectric-dependent PBE0, 6 runs (104 atoms): 312 to 938 s each on 16 vCPUs (AMD EPYC, Intel Xeon).", "melt and quench of the insulator on the channel with PET-MAD, 10 runs (248 atoms): 744 to 1,378 s each on 16 vCPUs (AMD EPYC, Intel Xeon).", "r²SCAN relaxation of the stack in our DFT code, 10 runs (248 atoms): 224 to 443 s each on 16 vCPUs (AMD EPYC, Intel Xeon)."]}